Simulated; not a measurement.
{"formula": "Sc(BF4)3", "space_group": "P6_3/m", "property": "Bader charges", "method": {"name": "r²SCAN, with Bader's analysis of the density", "program": "our DFT code", "known_error": "In our tests on over 100 crystals, our DFT code's and VASP's mean charges of an element differed by 0.01 e in the median, and by about 0.3 e at most, in perchlorates, where our DFT code's match a calculation with all the electrons."}, "notes": ["A Bader charge is not an oxidation state: in a salt it's usually smaller, and in an alloy it also counts how the atoms share the space.", "Our own script averages the atoms' charges, and gives any maximum of the density on a bond between two like atoms of a non-metal or metalloid to those atoms.", "The remaining notes are on the crystal's structure and ground state.", "The gap of a halide in r²SCAN is typically 25 to 35% too narrow, by our tests."], "values": {"mean_charges_e": {"Sc": 2.36, "B": 2.52, "F": -0.83}, "mean_basin_volumes_Å3": {"Sc": 8.0, "B": 1.0, "F": 13.5}}, "structure": {"cell": {"a": 8.868, "c": 5.21}, "sites": [["Sc", "2c", "1/3", "2/3", 0.25], ["B", "6h", 0.3902, 0.095, 0.25], ["F", "6h", 0.0274, 0.4731, 0.25], ["F", "6h", 0.2194, 0.0291, 0.25], ["F", "12i", 0.2083, 0.7382, 0.5301]], "relaxed_in": "r²SCAN", "starting_structure": "a calculated one from the Alexandria database"}, "ground_state": {"method": "r²SCAN", "program": "our DFT code", "energy_above_hull_meV_per_atom": 3, "magnetic_order": "none"}, "notes_on_the_results": {"notes": ["The basins leave out 2% of the cell, where the density is under 0.001 electrons per bohr³."]}, "run_times": {"this_property": ["Our DFT code, r²SCAN single point with Bader charges (32 atoms, 175 k-points): 14 s on 16 vCPUs (AMD EPYC)."]}}